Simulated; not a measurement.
{"formula": "BaMo2O4(PO4)2", "space_group": "P2_1/c", "property": "elastic stiffness", "method": {"name": "r²SCAN, from the stresses under strains of about 1% with the atoms relaxed, at 0 K", "program": "dft", "known_error": "In our tests of r²SCAN on semiconductors and insulators without moments, the bulk modulus was typically 6% from the measured one (167 crystals), and the shear modulus 4%, mostly too high (57)."}, "notes": ["The constants are the independent ones, in Voigt's notation, with x along a and y in the plane of a and b.", "The first three moduli are a polycrystal's, as Hill's means of Reuss's and Voigt's bounds, and they give the sound speeds and the Debye temperature. The hydrostatic bulk modulus is a single crystal's, in the limit of zero pressure. The minimum conductivity is Cahill's estimate of what vibrations alone would carry in the same solid fully disordered, at high temperature, and isn't the crystal's.", "An elastically stable crystal can still have unstable vibrations.", "The remaining notes are on the crystal's structure and ground state.", "In a wide-gap oxide of Ti, V, Nb, Ta, Mo or W, the gap in r²SCAN is typically 0 to 15% below the measured edge of absorption, by our tests."], "values": {"bulk_modulus_GPa": 62.7, "shear_modulus_GPa": 38.2, "young_modulus_GPa": 95.3, "poisson_ratio": 0.25, "elastically_stable": true, "elastic_constants_GPa": {"C11": 220, "C12": 26.8, "C13": 32.4, "C22": 85.1, "C23": 40.9, "C33": 96.3, "C44": 33.8, "C55": 45.8, "C66": 34.2, "C15": -10.2, "C25": 5.9, "C35": -22.1, "C46": -0.3}, "density_g_per_cm3": 4.22, "hydrostatic_bulk_modulus_GPa": 58.5, "bulk_modulus_bounds_GPa": [58.5, 66.9], "shear_modulus_bounds_GPa": [33.5, 42.9], "universal_anisotropy_index": 1.5, "bulk_over_shear_modulus": 1.64, "young_moduli_along_x_y_z_GPa": [206, 61.0, 62.1], "linear_compressibilities_along_x_y_z_per_TPa": [2.76, 7.26, 7.08], "longitudinal_sound_speed_km_per_s": 5.19, "transverse_sound_speed_km_per_s": 3.01, "mean_sound_speed_km_per_s": 3.34, "debye_temperature_K": 418, "minimum_lattice_thermal_conductivity_W_per_m_K": 1.1}, "structure": {"cell": {"a": 6.396, "b": 7.174, "c": 10.045, "beta": 95.04}, "sites": [["Ba", "2a", 0, 0, 0], ["Mo", "4e", 0.273, 0.0324, 0.6745], ["P", "4e", 0.2356, 0.0554, 0.344], ["O", "4e", 0.0437, 0.5745, 0.8156], ["O", "4e", 0.2197, 0.1644, 0.4731], ["O", "4e", 0.231, 0.6808, 0.1016], ["O", "4e", 0.2499, 0.1784, 0.2203], ["O", "4e", 0.3155, 0.5226, 0.3394], ["O", "4e", 0.4335, 0.5709, 0.857]], "relaxed_in": "r²SCAN", "starting_structure": "a measured one from the Crystallography Open Database"}, "ground_state": {"method": "r²SCAN", "program": "dft", "energy_above_hull_meV_per_atom": 0, "magnetic_order": "none"}, "run_times": {"this_property": ["r²SCAN relaxation in a fixed cell for the elastic constants, 9 runs (34 atoms, 40 k-points): from 30 s (3 steps) to 45 s (6 steps) on 16 vCPUs (AMD EPYC), summing to 5.8 min."]}}